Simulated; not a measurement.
{"series": "Added F atoms in amorphous In–Zn oxide (In:Zn = 1:3)", "what_changes": "the site", "about": "These values are gathered from the members' own records, and the series may have further members that aren't given here. A pair of members is compared in the methods that have both. The methods disagree on it if two put it in opposite orders, each by more than any stated margin, and it's otherwise too close to tell if one is within that margin. Signs are counted likewise. A percentage is null where the mean size is within the margin. Agreement between methods doesn't show that they're right.", "quantities": [{"quantity": "the formation energy at charge −1, in eV", "methods_and_checks": ["Plane-wave PAW DFT in our DFT code, in periodic amorphous cells of about 72 metal atoms that a learned potential quenched and r²SCAN relaxed. r²SCAN found the structures, and the hybrids are single points there. DD-PBE0 has 1/ε∞ of exact exchange, and HISS is a double range-separated hybrid. Each site is an O that was chosen at random, apart from its cell's others. \"HSE06, relaxed\" is no single point, but has each structure converged again in HSE06. At each charge DFT relaxed starting structures about the site. Where a first round of those gave a form of the wanted sort, with an even number of electrons, a learned potential proposed more. The lowest form of that sort was taken, which needn't be the lowest in the cell. Where hops were searched, it then settled, step by step, into any lower minimum that it reaches with its charge kept, either over less than 0.2 eV or, if that minimum is no hop away, by a way no higher than its lowest hop. The film wasn't annealed about it. Only the ion F⁻ was searched, between the film's atoms or in the place of an O that it pushes out. The first starts lay within about 3.5 Å of the chosen O, and were followed wherever they relaxed to. A formation energy has the Fermi level at the same method's conduction edge, counts F from ½F₂ at rest, and has Kumagai and Oba's correction for a charge's images. A site that has no such form, as one that traps nothing, has no value. At 30 sites of ten such defects in three compositions, r²SCAN's search was repeated with up to twice the starts and other random shakes. Of their 55 forms, 51 kept their energy within 0.05 eV. The other four differed by 0.3 to 0.5 eV (20 to 35% of r²SCAN's mean gap), two each way, so a search can miss a lower form. In cells four times as large, relaxed again in r²SCAN at the lower cutoff and with no new search, 55 formation energies moved by 0.13 eV, and 39 levels by 0.12 (root mean squares; both about 9% of that gap). Those of charged added O, of two holes and of two trapped electrons moved by up to 0.5. At the same structures, 16 r²SCAN levels differed in VASP by 0.04 eV, and 47 formation energies by 0.08 (root mean squares; 3 and 6% of that gap). No energy or level of this defect in an amorphous film was compared with a measurement, so those and their trends with composition are unchecked. In crystals, the enthalpies of making ZnF₂ and GaF₃ from their metals' oxides and F₂, with O₂ given off, were compared with measured ones, at 298 K and with r²SCAN's harmonic modes. HSE06's were 2.5% off (0.05 eV for each F; a root mean square), within our bar of 0.2 eV, r²SCAN's and DD-PBE0's 3%, and HISS's 6%. HSE06's gap of amorphous InGaZnO₄ is 21% under measured ones, and DD-PBE0's and HISS's are 8 to 9% over."], "members": [{"member": "cell 1, site 129", "note": "Its own metals are Zn2. A form of it settled lower while its hops were searched.", "r²SCAN": -2.63, "HSE06": -2.61, "DD-PBE0": -2.93, "HISS": -3.31, "HSE06, relaxed": -2.63}, {"member": "cell 1, site 89", "note": "Its own metals are Zn2.", "r²SCAN": -2.63, "HSE06": -2.61, "DD-PBE0": -2.93, "HISS": -3.31, "HSE06, relaxed": -2.63}, {"member": "cell 2, site 130", "note": "Its own metals are InZn2.", "r²SCAN": -3.09, "HSE06": -3.11, "DD-PBE0": -3.44, "HISS": -3.95, "HSE06, relaxed": -3.13}, {"member": "cell 2, site 141", "note": "Its own metals are InZn2.", "r²SCAN": -2.62, "HSE06": -2.54, "DD-PBE0": -2.87, "HISS": -3.25, "HSE06, relaxed": -2.56}, {"member": "cell 3, site 134", "note": "Its own metals are Zn3.", "r²SCAN": -2.8, "HSE06": -2.76, "DD-PBE0": -3.09, "HISS": -3.41, "HSE06, relaxed": -2.78}, {"member": "cell 3, site 77", "note": "Its own metals are In2Zn.", "r²SCAN": -2.85, "HSE06": -2.81, "DD-PBE0": -3.14, "HISS": -3.51, "HSE06, relaxed": -2.82}, {"member": "cell 4, site 100", "note": "Its own metals are Zn2.", "r²SCAN": -2.52, "HSE06": -2.47, "DD-PBE0": -2.8, "HISS": -3.12, "HSE06, relaxed": -2.49}, {"member": "cell 4, site 120", "note": "Its own metals are InZn2.", "r²SCAN": -2.93, "HSE06": -2.88, "DD-PBE0": -3.21, "HISS": -3.51, "HSE06, relaxed": -2.9}, {"member": "cell 5, site 138", "note": "Its own metals are InZn.", "r²SCAN": -2.86, "HSE06": -2.82, "DD-PBE0": -3.14, "HISS": -3.48, "HSE06, relaxed": -2.84}, {"member": "cell 5, site 72", "note": "Its own metals are InZn2.", "r²SCAN": -2.89, "HSE06": -2.82, "DD-PBE0": -3.15, "HISS": -3.42, "HSE06, relaxed": -2.84}, {"member": "cell 6, site 104", "note": "Its own metals are Zn3.", "r²SCAN": -3.08, "HSE06": -3.01, "DD-PBE0": -3.34, "HISS": -3.58, "HSE06, relaxed": -3.03}, {"member": "cell 6, site 146", "note": "Its own metals are Zn3.", "r²SCAN": -3.08, "HSE06": -3.01, "DD-PBE0": -3.34, "HISS": -3.59, "HSE06, relaxed": -3.03}, {"member": "cell 7, site 129", "note": "Its own metals are Zn2. A form of it settled lower while its hops were searched.", "r²SCAN": -2.8, "HSE06": -2.84, "DD-PBE0": -3.16, "HISS": -3.54, "HSE06, relaxed": -2.86}, {"member": "cell 7, site 131", "note": "Its own metals are In2Zn2.", "r²SCAN": -2.71, "HSE06": -2.56, "DD-PBE0": -2.88, "HISS": -3.09, "HSE06, relaxed": -2.58}], "agreement": {"margin": 0.05, "all methods": {"on_each_member's_sign": {"agree": 14, "disagree": 0}, "on_each_pair's_order": {"agree": 65, "disagree": 5, "too_close_to_tell": 21}}, "HSE06 against r²SCAN": {"on_each_member's_sign": {"agree": 14, "disagree": 0}, "on_each_pair's_order": {"agree": 72, "disagree": 0, "too_close_to_tell": 19}, "mean_difference": 0.0457, "mean_absolute_difference_as_percent_of_the_mean_size": 1.9, "mean_absolute_difference_in_changes_between_members_as_percent_of_their_mean_size": 23.1}, "DD-PBE0 against r²SCAN": {"on_each_member's_sign": {"agree": 14, "disagree": 0}, "on_each_pair's_order": {"agree": 71, "disagree": 0, "too_close_to_tell": 20}, "mean_difference": -0.281, "mean_absolute_difference_as_percent_of_the_mean_size": 10.0, "mean_absolute_difference_in_changes_between_members_as_percent_of_their_mean_size": 22.2}, "HISS against r²SCAN": {"on_each_member's_sign": {"agree": 14, "disagree": 0}, "on_each_pair's_order": {"agree": 66, "disagree": 5, "too_close_to_tell": 20}, "mean_difference": -0.613, "mean_absolute_difference_as_percent_of_the_mean_size": 21.7, "mean_absolute_difference_in_changes_between_members_as_percent_of_their_mean_size": 60.6}, "HSE06, relaxed against r²SCAN": {"on_each_member's_sign": {"agree": 14, "disagree": 0}, "on_each_pair's_order": {"agree": 72, "disagree": 0, "too_close_to_tell": 19}, "mean_difference": 0.0264, "mean_absolute_difference_as_percent_of_the_mean_size": 1.4, "mean_absolute_difference_in_changes_between_members_as_percent_of_their_mean_size": 23.0}}}, {"quantity": "the barrier of the lowest hop found at charge −1 (F moves to another place), in eV", "methods_and_checks": ["Plane-wave PAW DFT in our DFT code, in periodic amorphous cells of about 72 metal atoms that a learned potential quenched and r²SCAN relaxed. r²SCAN found the structures, and the hybrids are single points there. DD-PBE0 has 1/ε∞ of exact exchange, and HISS is a double range-separated hybrid. Each site is an O that was chosen at random, apart from its cell's others. \"HSE06, relaxed\" is no single point, but has each structure converged again in HSE06. At each charge DFT relaxed starting structures about the site. Where a first round of those gave a form of the wanted sort, with an even number of electrons, a learned potential proposed more. The lowest form of that sort was taken, which needn't be the lowest in the cell. Where hops were searched, it then settled, step by step, into any lower minimum that it reaches with its charge kept, either over less than 0.2 eV or, if that minimum is no hop away, by a way no higher than its lowest hop. The film wasn't annealed about it. Only the ion F⁻ was searched, between the film's atoms or in the place of an O that it pushes out. The first starts lay within about 3.5 Å of the chosen O, and were followed wherever they relaxed to. A hop moves the defect by over 1.5 Å, or changes which anions are bonded to each other. It keeps its charge all the way, and in r²SCAN has a barrier back of at least 0.15 eV. Ways on which the charge leaves for a band weren't aimed at, and don't count. A move of under 2.5 Å counts only if the ion both loses a metal and gains one. Changing places with an O was hardly searched. A hop may only cross the void that it's in, and leaving that can take several times as much, so the lowest doesn't show how mobile it is. A hop's barrier is r²SCAN's highest saddle over the start, with no zero-point energy or correction for images. Where it has several, those within 0.1 eV of that one were tested too, and some lower ones, as where its prefactor is large. Its rate adds the waiting time over any of them that lengthens the wait by a quarter or more in some method. An untested one may still be the slowest. A rate is along that one way, and counts no time in any minimum but the start. A hop's end may fall further. A single hop may be undone, so these aren't the activation energies of diffusion. A hop is a site's lowest of its sort in r²SCAN, even where the defect would sooner ionise. A site has no value where none of that sort was converged, and may have none where its search suggests a lower one, so those that have one needn't be typical. Nor has it one in a method in which the hop is shallow, with a filled level at its start or a counted saddle over the conduction edge or within 0.3 eV of it. Of a site's hops that end with the same sort of bonds among anions, only the lowest counts, and none does where a lower way was left unjoined. At 14 sites of seven such defects in two compositions, r²SCAN's search was repeated with about twice the starts and paths. Two, of F and Cl in an O's place, found lower starts and hadn't ended. Of the others' 14 lowest barriers, eight stayed within 0.05 eV, and six fell, by 3 to 23%, so a lower hop is often missed. Converged again in cells four times as large, in r²SCAN at the lower cutoff, 13 barriers moved by 0.06 eV (root mean square; 4% of their mean), and one of them by about 20%. Another, which moves 26 atoms, didn't converge there. At the same structures, 94 r²SCAN barriers, none of them O₂'s, differed in VASP by 0.05 eV (root mean square; 4% of their mean), and the oxide ion's by 9%. Against the RPA at the same structures, 131 barriers of F, Cl, N₂ and the oxide ion differed by 8% in r²SCAN, 4% in HSE06, 5% in DD-PBE0 and 14% in HISS (root mean squares, over their mean of 1.3 eV). These defects' prefactors weren't tested, and nor was the harmonic approximation. We know of no measured barrier or rate that is surely this defect's, so these values are unchecked."], "members": [{"member": "cell 1, site 129", "note": "Its own metals are Zn2. It starts from a lower form than the first search's, into which it settled.", "r²SCAN": 0.31, "HSE06": 0.27, "DD-PBE0": 0.28, "HISS": 0.28, "HSE06, relaxed": 0.27}, {"member": "cell 1, site 89", "note": "Its own metals are Zn2.", "r²SCAN": 0.31, "HSE06": 0.27, "DD-PBE0": 0.27, "HISS": 0.28, "HSE06, relaxed": 0.27}, {"member": "cell 2, site 130", "note": "Its own metals are InZn2.", "r²SCAN": 0.94, "HSE06": 0.97, "DD-PBE0": 0.98, "HISS": 1.07, "HSE06, relaxed": 0.96}, {"member": "cell 2, site 141", "note": "Its own metals are InZn2.", "r²SCAN": 0.7, "HSE06": 0.74, "DD-PBE0": 0.74, "HISS": 0.75, "HSE06, relaxed": 0.74}, {"member": "cell 3, site 134", "note": "Its own metals are Zn3.", "r²SCAN": 1.23, "HSE06": 1.22, "DD-PBE0": 1.22, "HISS": 1.21, "HSE06, relaxed": 1.21}, {"member": "cell 3, site 77", "note": "Its own metals are In2Zn.", "r²SCAN": 1.0, "HSE06": 0.96, "DD-PBE0": 0.96, "HISS": 0.95, "HSE06, relaxed": 0.94}, {"member": "cell 4, site 100", "note": "Its own metals are Zn2.", "r²SCAN": 0.66, "HSE06": 0.61, "DD-PBE0": 0.61, "HISS": 0.5, "HSE06, relaxed": 0.62}, {"member": "cell 4, site 120", "note": "Its own metals are InZn2.", "r²SCAN": 1.22, "HSE06": 1.21, "DD-PBE0": 1.21, "HISS": 1.16, "HSE06, relaxed": 1.21}, {"member": "cell 5, site 138", "note": "Its own metals are InZn.", "r²SCAN": 0.36, "HSE06": 0.35, "DD-PBE0": 0.35, "HISS": 0.4, "HSE06, relaxed": 0.35}, {"member": "cell 5, site 72", "note": "Its own metals are InZn2.", "r²SCAN": 0.37, "HSE06": 0.34, "DD-PBE0": 0.34, "HISS": 0.32, "HSE06, relaxed": 0.34}, {"member": "cell 6, site 104", "note": "Its own metals are Zn3.", "r²SCAN": 1.29, "HSE06": 1.32, "DD-PBE0": 1.33, "HISS": 1.35, "HSE06, relaxed": 1.33}, {"member": "cell 6, site 146", "note": "Its own metals are Zn3.", "r²SCAN": 1.29, "HSE06": 1.32, "DD-PBE0": 1.33, "HISS": 1.35, "HSE06, relaxed": 1.33}, {"member": "cell 7, site 131", "note": "Its own metals are In2Zn2.", "r²SCAN": 0.87, "HSE06": 0.85, "DD-PBE0": 0.85, "HISS": 0.87, "HSE06, relaxed": 0.85}], "agreement": {"margin": 0.05, "all methods": {"on_each_member's_sign": {"agree": 13, "disagree": 0}, "on_each_pair's_order": {"agree": 68, "disagree": 1, "too_close_to_tell": 9}}, "HSE06 against r²SCAN": {"on_each_member's_sign": {"agree": 13, "disagree": 0}, "on_each_pair's_order": {"agree": 70, "disagree": 0, "too_close_to_tell": 8}, "mean_difference": -0.00923, "mean_absolute_difference_as_percent_of_the_mean_size": 3.6, "mean_absolute_difference_in_changes_between_members_as_percent_of_their_mean_size": 8.1}, "DD-PBE0 against r²SCAN": {"on_each_member's_sign": {"agree": 13, "disagree": 0}, "on_each_pair's_order": {"agree": 70, "disagree": 0, "too_close_to_tell": 8}, "mean_difference": -0.00615, "mean_absolute_difference_as_percent_of_the_mean_size": 3.8, "mean_absolute_difference_in_changes_between_members_as_percent_of_their_mean_size": 8.6}, "HISS against r²SCAN": {"on_each_member's_sign": {"agree": 13, "disagree": 0}, "on_each_pair's_order": {"agree": 68, "disagree": 1, "too_close_to_tell": 9}, "mean_difference": -0.00462, "mean_absolute_difference_as_percent_of_the_mean_size": 7.0, "mean_absolute_difference_in_changes_between_members_as_percent_of_their_mean_size": 18.3}, "HSE06, relaxed against r²SCAN": {"on_each_member's_sign": {"agree": 13, "disagree": 0}, "on_each_pair's_order": {"agree": 70, "disagree": 0, "too_close_to_tell": 8}, "mean_difference": -0.01, "mean_absolute_difference_as_percent_of_the_mean_size": 3.9, "mean_absolute_difference_in_changes_between_members_as_percent_of_their_mean_size": 8.7}}}]}